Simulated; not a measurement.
{"material": "amorphous SiO₂/largely crystalline HfO₂ with an oxide layer of 75% Dy and 25% La", "family": "dipole layers between amorphous silica and largely crystalline hafnia", "design": {"dopant": "La", "codopant": "Dy", "share": 75}, "added_cations_1e14_per_cm2": {"Dy": 5.44, "La": 1.81}, "method": "Learned potentials made this structure. NEP89 quenched the two films, and PET-MAD relaxed them, and then, with every mass set to 25 u, melted the middle of the stack at 5000 K, held it at 3200 K for 4.5 ps, cooled it to 1400 K in 9 ps and then to 100 K, and relaxed it. r²SCAN in our DFT code at 500 eV (PAW, Γ point, dipole correction) then relaxed it for up to 12 steps, towards 0.12 eV/Å. Atoms tagged 0 stayed where the potentials put them, and those tagged 2 moved as one body. The undoped stacks' and crystalline oxides' values were calculated beforehand in our DFT code, with the same PAW files. A threshold shift is the vacuum step of a blank, which is the same stack with a layer of HfO₂, less this stack's. The learned potential is poor for open 4f shells, so it melted Y in place of Dy, and only the DFT relaxation tells the two apart. There Dy is trivalent, with its 4f electrons held in the core, so their levels are left out of the gap.", "check_against_measurements": "This method missed its check: for six elements, differences between mean shifts were 0.32 V off, where 0.25 was allowed and predicting no change gives 0.44. That supports a large change's direction, and not its size. The other quantities are unchecked. Measured with Dy alone, in other stacks: about −0.25 V from a 1 nm cap, of which an unknown share reached the interface (Van Elshocht et al., Journal of Vacuum Science and Technology B 27, 209, 2009).", "limits": "There is no silicon channel, gate metal or fixed charge, and the layer was put at the interface by hand. The potentials have no explicit long-range electrostatics. PET-MAD's energies favour large dipoles more than r²SCAN's do, so it probably exaggerates differences between layers. The slab's free faces can set its gap. The melt's height is fixed by an assumed volume for each oxide, which the added thickness mostly repeats.", "note": "This is one small glass. Its step scatters from glass to glass by 0.6 to 1.2 V, depending on the layer, so only the mean of many is a prediction. A state's shares are as our DFT code divides it among the atoms, and another division would give other shares.", "caution": "Some of these results are doubtful; see the notes after them.", "zero_of_the_shifts": "The blank only adds HfO₂ to HfO₂, which should shift nothing, yet its vacuum step lies 0.26 ± 0.05 V from that of the stack with no layer, for an unknown cause. So the zero of these shifts is unsure by about that much, and those from the blank were mostly more negative than the measured ones.", "threshold_shift_of_all_cells_V": {"mean": -0.403, "standard_error": 0.076, "cells": 128, "mean_from_the_stack_with_no_layer": -0.138}, "r2SCAN": {"vacuum_step_hafnia_less_silica_eV": -0.66, "slab_gap_eV": 3.103, "highest_filled_state_shares": {"O": 0.9, "Si": 0.0, "Hf": 0.02, "Dy": 0.01, "La": 0.06}, "lowest_empty_state_shares": {"O": 0.52, "Si": 0.45, "Hf": 0.01, "Dy": 0.01, "La": 0.0}, "threshold_shift_V": -0.967, "largest_force_left_eV_per_angstrom": 3.157, "dopants": {"Dy": {"effective_coordination_number": 5.52, "oxygen_bond_angstrom": 2.258, "share_of_its_oxygens_on_Si": 0.43, "share_of_its_oxygens_on_Hf": 0.61}, "La": {"effective_coordination_number": 5.27, "oxygen_bond_angstrom": 2.39, "share_of_its_oxygens_on_Si": 0.3, "share_of_its_oxygens_on_Hf": 0.6}}, "Si_O_Si_bridges": 39, "oxygens_on_one_Si": 17, "O_O_bonds": 0}, "structure_from_the_learned_potentials": {"cell_angstrom": [10.5, 10.5, 29.0], "elements": "O O O Si O Si Si Si O O O O O O Si O Si Si O O O O O O Si O Si O O Si Si Si O Si O O O Si Si O O O O O O O O Si O O O Si O Si O O O O O O Si O Si O Si O Si O Si O Si O O O O O O O Hf O O O O O O Hf Hf Hf O Hf O Hf O O Hf O O O O O O O O O O Hf O O Hf O O O O Hf O Hf Hf O O O O Hf O Hf O O Hf O O O Hf Hf O O Hf Hf Hf Hf O Hf Hf O O Hf Dy O O Dy La O Dy O O O O O La Dy O Dy O O Dy O", "tags": "10100011111111100111100011000101010111110011101110101110000000100111000011211211212212221111122212121121122211221111222221211221111121222221222111111111111111111111", "positions_angstrom": [[6.089, 7.42, 11.209], [4.009, 0.845, 5.655], [2.304, 1.0, 12.789], [4.506, 9.771, 5.77], [3.148, 3.468, 6.122], [2.521, 4.906, 6.719], [3.607, 4.992, 9.658], [8.77, 3.028, 9.106], [2.816, 8.93, 16.859], [9.885, 2.377, 13.0], [0.27, 0.666, 11.205], [6.803, 10.418, 14.88], [2.784, 6.035, 10.594], [8.786, 6.396, 15.419], [8.822, 3.977, 17.436], [4.399, 2.02, 8.015], [7.486, 9.611, 5.961], [4.054, 2.048, 9.621], [10.254, 0.952, 17.695], [2.834, 0.968, 10.088], [5.652, 9.544, 12.585], [7.993, 0.663, 5.82], [10.472, 0.589, 6.204], [8.596, 8.468, 5.547], [5.277, 8.865, 11.166], [7.726, 6.048, 9.873], [9.773, 7.464, 6.103], [3.448, 8.718, 5.059], [9.188, 4.302, 8.232], [1.84, 0.886, 11.311], [3.411, 1.947, 6.718], [7.778, 6.455, 14.179], [0.634, 7.739, 5.213], [9.551, 1.796, 11.528], [2.069, 1.305, 7.376], [1.875, 7.766, 12.493], [0.732, 5.831, 13.746], [6.315, 9.12, 14.056], [1.628, 7.106, 13.984], [7.32, 3.138, 9.812], [2.666, 6.396, 6.011], [0.243, 10.16, 8.6], [9.376, 8.552, 10.16], [3.311, 3.44, 10.046], [3.474, 5.871, 17.403], [9.349, 5.873, 6.03], [5.798, 9.658, 9.83], [2.404, 7.58, 10.962], [1.371, 8.068, 9.822], [8.902, 1.745, 8.098], [5.334, 1.713, 10.518], [9.834, 4.478, 6.744], [5.177, 5.188, 9.956], [6.756, 2.301, 11.118], [9.83, 2.877, 10.346], [1.863, 9.152, 6.899], [10.144, 7.732, 7.68], [6.03, 9.548, 5.188], [9.42, 3.087, 5.938], [0.948, 4.583, 6.893], [9.185, 1.55, 6.498], [3.348, 5.159, 8.076], [6.2, 6.411, 9.838], [7.209, 9.273, 7.524], [2.166, 7.961, 5.784], [4.465, 1.512, 15.692], [10.498, 8.598, 9.047], [6.486, 2.961, 12.526], [1.078, 0.036, 7.26], [4.611, 9.432, 7.368], [5.838, 8.989, 8.322], [5.655, 7.423, 8.711], [8.235, 7.881, 19.526], [5.651, 7.612, 20.276], [1.694, 4.293, 23.889], [8.204, 0.048, 19.236], [7.547, 8.039, 13.628], [4.133, 0.784, 23.939], [0.876, 9.946, 16.67], [3.057, 7.362, 19.682], [1.729, 2.546, 21.932], [5.298, 8.316, 15.046], [1.693, 0.793, 23.885], [6.946, 7.787, 23.89], [4.521, 2.709, 18.67], [5.571, 4.287, 22.416], [0.322, 4.29, 22.413], [8.239, 6.036, 23.513], [2.001, 0.829, 15.821], [6.41, 2.356, 19.2], [9.636, 8.956, 17.414], [2.087, 7.137, 16.744], [3.184, 0.764, 20.553], [4.136, 4.286, 23.94], [5.57, 0.785, 22.417], [9.384, 0.789, 23.941], [1.115, 3.184, 14.92], [1.731, 9.538, 21.931], [1.0, 8.101, 15.147], [9.386, 4.288, 23.939], [8.379, 3.058, 18.801], [1.318, 9.626, 18.727], [9.702, 2.541, 22.123], [5.931, 0.8, 20.325], [0.752, 6.462, 17.974], [8.237, 9.536, 23.515], [9.707, 9.541, 22.126], [4.454, 2.536, 22.126], [6.528, 9.407, 19.556], [0.101, 4.449, 20.269], [6.981, 6.038, 21.93], [9.705, 6.038, 22.12], [10.041, 0.205, 15.183], [10.414, 2.356, 19.092], [6.592, 1.556, 17.412], [3.184, 2.652, 20.129], [8.236, 2.538, 23.516], [4.456, 9.535, 22.123], [6.982, 9.532, 21.932], [6.945, 4.29, 23.886], [1.695, 7.786, 23.883], [2.918, 9.457, 19.877], [1.732, 6.034, 21.927], [0.856, 1.388, 14.287], [0.299, 7.689, 20.36], [4.456, 6.036, 22.123], [0.32, 0.791, 22.416], [3.135, 4.768, 19.932], [4.58, 9.667, 18.804], [6.012, 4.53, 20.055], [9.865, 9.43, 19.478], [4.704, 6.066, 19.249], [9.387, 7.786, 23.936], [8.52, 5.682, 12.965], [0.323, 7.787, 22.411], [5.574, 7.785, 22.416], [2.987, 6.035, 23.512], [2.986, 2.537, 23.514], [4.136, 7.785, 23.94], [1.464, 6.019, 19.774], [2.987, 9.534, 23.514], [6.979, 2.536, 21.933], [6.943, 0.786, 23.886], [4.87, 6.163, 15.768], [8.306, 5.739, 20.165], [0.06, 0.76, 20.364], [10.402, 3.743, 17.445], [8.271, 0.301, 16.82], [6.165, 2.68, 14.841], [8.377, 5.412, 18.032], [4.842, 10.079, 16.609], [3.707, 8.562, 10.939], [6.376, 5.781, 14.51], [5.862, 6.484, 17.533], [8.25, 3.542, 15.978], [6.776, 9.211, 17.481], [2.928, 2.996, 16.591], [9.88, 4.409, 14.415], [2.98, 6.622, 14.853], [8.412, 7.262, 11.446], [1.843, 2.506, 18.742], [4.622, 4.226, 15.603], [8.044, 7.394, 17.262], [8.044, 1.215, 11.35]]}, "structure_after_r2SCAN": {"cell_angstrom": [10.5, 10.5, 29.0], "elements": "O O O Si O Si Si Si O O O O O O Si O Si Si O O O O O O Si O Si O O Si Si Si O Si O O O Si Si O O O O O O O O Si O O O Si O Si O O O O O O Si O Si O Si O Si O Si O Si O O O O O O O Hf O O O O O O Hf Hf Hf O Hf O Hf O O Hf O O O O O O O O O O Hf O O Hf O O O O Hf O Hf Hf O O O O Hf O Hf O O Hf O O O Hf Hf O O Hf Hf Hf Hf O Hf Hf O O Hf Dy O O Dy La O Dy O O O O O La Dy O Dy O O Dy O", "tags": "10100011111111100111100011000101010111110011101110101110000000100111000011211211212212221111122212121121122211221111222221211221111121222221222111111111111111111111", "positions_angstrom": [[6.156, 7.325, 11.148], [4.009, 0.845, 5.655], [2.219, 0.498, 12.598], [4.506, 9.771, 5.77], [3.148, 3.468, 6.122], [2.521, 4.906, 6.719], [3.546, 4.952, 9.665], [8.701, 3.036, 9.08], [2.994, 8.818, 16.578], [9.778, 2.182, 12.977], [0.163, 0.686, 11.029], [6.947, 10.162, 14.725], [2.674, 5.979, 10.563], [8.918, 6.135, 15.246], [8.794, 3.662, 17.175], [4.399, 2.02, 8.015], [7.486, 9.611, 5.961], [3.981, 2.01, 9.599], [10.302, 0.601, 17.463], [2.77, 0.901, 9.965], [5.738, 9.414, 12.53], [7.993, 0.663, 5.82], [10.472, 0.589, 6.204], [8.596, 8.468, 5.547], [5.317, 8.756, 11.129], [7.683, 5.923, 9.713], [9.773, 7.464, 6.103], [3.448, 8.718, 5.059], [9.188, 4.302, 8.232], [1.741, 0.65, 11.13], [3.411, 1.947, 6.718], [7.944, 6.213, 13.986], [0.634, 7.739, 5.213], [9.441, 1.753, 11.466], [2.069, 1.305, 7.376], [1.899, 7.656, 12.56], [0.905, 5.594, 13.722], [6.459, 8.861, 13.915], [1.706, 6.906, 14.043], [7.182, 3.066, 9.626], [2.666, 6.396, 6.011], [0.243, 10.16, 8.6], [9.328, 8.546, 10.13], [3.232, 3.398, 10.018], [3.622, 5.295, 17.106], [9.349, 5.873, 6.03], [5.787, 9.63, 9.826], [2.39, 7.523, 11.016], [1.36, 8.142, 9.907], [8.902, 1.745, 8.098], [5.236, 1.643, 10.505], [9.834, 4.478, 6.744], [5.11, 5.165, 9.962], [6.687, 2.258, 10.977], [9.674, 2.948, 10.388], [1.863, 9.152, 6.899], [10.144, 7.732, 7.68], [6.03, 9.548, 5.188], [9.42, 3.087, 5.938], [0.948, 4.583, 6.893], [9.185, 1.55, 6.498], [3.348, 5.159, 8.076], [6.174, 6.34, 9.779], [7.209, 9.273, 7.524], [2.166, 7.961, 5.784], [4.495, 1.24, 15.44], [10.484, 8.604, 9.06], [6.501, 3.004, 12.345], [1.078, 0.036, 7.26], [4.611, 9.432, 7.368], [5.838, 8.989, 8.322], [5.655, 7.423, 8.711], [8.242, 7.547, 19.322], [5.542, 7.297, 20.0], [1.705, 3.981, 23.613], [8.238, -0.26, 19.037], [7.694, 7.807, 13.438], [4.144, 0.472, 23.663], [0.959, 9.577, 16.39], [2.981, 7.019, 18.796], [1.74, 2.234, 21.656], [5.456, 8.034, 14.875], [1.704, 0.481, 23.609], [6.957, 7.475, 23.614], [4.558, 2.464, 18.437], [5.582, 3.975, 22.14], [0.333, 3.977, 22.137], [8.25, 5.724, 23.237], [1.966, 0.596, 15.621], [6.434, 2.027, 18.955], [9.646, 8.66, 17.22], [2.409, 6.924, 16.926], [3.14, 0.473, 20.205], [4.147, 3.974, 23.664], [5.581, 0.473, 22.14], [9.394, 0.477, 23.665], [1.262, 2.906, 14.601], [1.742, 9.225, 21.655], [1.066, 7.818, 15.253], [9.397, 3.976, 23.663], [8.404, 2.702, 18.515], [1.375, 9.223, 18.451], [9.713, 2.228, 21.847], [5.929, 0.486, 20.075], [0.813, 6.03, 17.668], [8.248, 9.224, 23.239], [9.718, 9.229, 21.85], [4.465, 2.224, 21.85], [6.562, 9.09, 19.311], [0.051, 4.145, 19.983], [6.992, 5.726, 21.654], [9.716, 5.726, 21.844], [10.07, -0.146, 14.932], [10.435, 2.013, 18.783], [6.568, 1.166, 17.21], [3.185, 2.386, 19.843], [8.247, 2.226, 23.24], [4.466, 9.223, 21.847], [6.993, 9.22, 21.656], [6.956, 3.978, 23.61], [1.706, 7.474, 23.607], [2.983, 9.156, 19.614], [1.743, 5.722, 21.651], [0.858, 1.081, 14.083], [0.35, 7.345, 20.078], [4.467, 5.723, 21.847], [0.331, 0.479, 22.14], [3.16, 4.503, 19.756], [4.635, 9.376, 18.587], [6.091, 4.224, 19.774], [9.9, 9.124, 19.218], [4.763, 5.677, 18.916], [9.398, 7.474, 23.66], [8.732, 5.471, 12.784], [0.334, 7.475, 22.135], [5.585, 7.473, 22.14], [2.998, 5.723, 23.236], [2.996, 2.225, 23.238], [4.146, 7.473, 23.664], [1.418, 5.643, 19.497], [2.998, 9.222, 23.238], [6.99, 2.224, 21.657], [6.954, 0.474, 23.61], [4.968, 5.84, 15.468], [8.329, 5.413, 19.919], [0.126, 0.454, 20.086], [10.367, 3.412, 17.064], [8.328, -0.023, 16.607], [6.232, 2.347, 14.565], [8.366, 5.083, 17.799], [4.94, 9.843, 16.389], [3.748, 8.423, 10.938], [6.533, 5.561, 14.28], [5.923, 6.175, 17.279], [8.175, 3.254, 15.741], [6.842, 8.891, 17.277], [2.99, 2.776, 16.263], [10.021, 4.17, 14.369], [3.105, 6.506, 14.843], [8.485, 7.042, 11.294], [1.845, 2.338, 18.461], [4.682, 3.941, 15.118], [8.091, 7.089, 17.04], [7.951, 1.159, 11.198]]}, "notes_on_the_results": {"known_limit": "Where our DFT code holds a lanthanide's 4f shell in the core, it uses pslibrary's PAW files with an added f projector. That projector was set by agreement with VASP, so a repeat in VASP isn't wholly independent. "}, "run_times": ["melt and quench of 2 cells with the learned potential PET-MAD, 64 runs (164 atoms): 2,496 to 7,906 s each on 4 vCPUs (AMD EPYC, Intel Xeon).", "r²SCAN relaxation in our DFT code, 128 runs (164 atoms): 144 to 1,318 s each on 16 vCPUs (AMD EPYC, Intel Xeon).", "HSE06 single point in our DFT code, 4 runs (164 atoms): 440 to 667 s each on 16 vCPUs (AMD EPYC)."]}